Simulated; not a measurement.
{"formula": "Bi4Cu3V2O14", "space_group": "P-1", "property": "refractive index and optical absorption", "method": {"name": "r²SCAN by independent particles, moved to HSE06's gap, without excitons, local fields, phonons or spin–orbit coupling", "program": "dft", "known_error": "We have no test on magnets, and in our tests on 54 other crystals with direct gaps over 1.2 eV, it missed the refractive index measured below the gap by 3% on average."}, "notes": ["The onsets share the error of HSE06's gap. In our tests on nine magnetic oxides of copper, HSE06's gap was always wider than the measured one, by 1.4 eV on average.", "The remaining notes are on the crystal's structure and ground state.", "r²SCAN can choose the wrong magnetic order, or give one to a crystal that really has none."], "caution": "Some of these results are doubtful; see the notes after them.", "structure": {"cell": {"a": 5.308, "b": 8.069, "c": 7.974, "alpha": 105.24, "beta": 109.6, "gamma": 90.27}, "sites": [["Bi", "2i", 0.0936, 0.6988, 0.2054], ["Bi", "2i", 0.4122, 0.6389, 0.8457], ["Cu", "1a", 0, 0, 0], ["Cu", "2i", 0.4171, 0.0202, 0.7775], ["V", "2i", 0.1726, 0.2486, 0.4278], ["O", "2i", 0.1382, 0.8456, 0.6095], ["O", "2i", 0.1207, 0.4057, 0.3153], ["O", "2i", 0.2173, 0.1419, 0.9251], ["O", "2i", 0.2463, 0.4955, -0.0011], ["O", "2i", 0.2664, 0.8339, 0.0463], ["O", "2i", 0.3279, 0.3334, 0.6654], ["O", "2i", 0.3511, 0.0964, 0.3431]], "relaxed_in": "r²SCAN", "starting_structure": "a calculated one from the Alexandria database"}, "values": {"refractive_index_at_long_wavelengths": 2.18, "electronic_permittivity": 4.76, "refractive_index_at_589_nm": 2.24, "refractive_index_at_589_nm_by_polarisation": {"at 20° from c": 2.16, "at 30° from b": 2.24, "at 18° from a": 2.32}, "birefringence_at_long_wavelengths": 0.131, "birefringence_at_589_nm": 0.153, "abbe_number": 26, "onset_of_direct_absorption_at_1_per_μm_eV": 3.63, "onset_above_band_gap_eV": 0.1, "onset_of_direct_absorption_at_10_per_μm_eV": 3.91, "direct_absorption_at_589_nm_per_μm": 0, "efficiency_of_an_ideal_solar_cell_0.5_μm_thick_by_direct_absorption_percent": 0.6}, "ground_state": {"method": "r²SCAN", "program": "dft", "energy_above_hull_meV_per_atom": 0, "magnetic_order": "antiferromagnetic"}, "notes_on_the_results": {"notes": ["Every transition is moved up by 2.17 eV, which makes the least direct gap 3.63 eV, as in HSE06. The band gap in HSE06 is 3.53 eV, and without phonons nothing is absorbed between the two.", "The transition across r²SCAN's least direct gap is forbidden or nearly so: its Kane energy 2|p|²/m is under 0.01 eV. The first transition at that point whose mean Kane energy is 1 eV or more lies 2.78 eV higher.", "Some polarisation reaches 1 per μm at 3.63 eV, and at 3.87 eV all of them do, a spread of 0.24 eV. The first polarisation lies at 36° from a and the last at 36° from c, 70° apart. In between, the strongest absorption falls back to 0.09 per μm, at 3.80 eV.", "Up to 11 eV, the mean ε₂, smoothed by 0.1 eV, has peaks of 1.4 at 4.0 eV and 7.7 at 8.5 eV.", "The shift exceeds the gap that it corrects, so the strength of the absorption near the edge is uncertain. Where that absorption is strong, the index is uncertain too, even at long wavelengths. In a magnet one shift for all transitions is crude, and those within an ion's own shell, which colour many such crystals, are missing. If p, d or f levels of Bi form a band edge, spin–orbit coupling mixes them, which can brighten a weak or forbidden transition, though not one that parity forbids, and can shrink the spread between polarisations.", "The remaining notes are on the crystal's structure and ground state.", "The crystal's relaxation moved far from the starting structure.", "Without a U, the gap in r²SCAN of a compound with moments on an open d shell can be several times too narrow."]}, "run_times": {"this_property": ["HSE06 single point with band energies (46 atoms, 18 k-points, bands at 6 k-points, spin-polarised): 96 s on 32 vCPUs (AMD EPYC).", "r²SCAN single point with independent-particle optics (46 atoms, 64 k-points, 381 bands, k·p interpolation between the k-points, spin-polarised): 3.8 min on 16 vCPUs (AMD EPYC).", "r²SCAN single point with independent-particle optics (46 atoms, 64 k-points, 1 k-point for the optics, 78 empty bands, spin-polarised): 2.4 min on 16 vCPUs (AMD EPYC).", "Together these used 2.5 vCPU-hours."]}}